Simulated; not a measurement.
{"series": "Cl crossing amorphous W–N", "what_changes": "the share of N", "about": "These values are gathered from the members' own records, and the series may have further members that aren't given here. A pair of members is compared in the methods that have both. The methods disagree on it if two put it in opposite orders, each by more than any stated margin, and it's otherwise too close to tell if one is within that margin. Signs are counted likewise. A percentage is null where the mean size is within the margin. Agreement between methods doesn't show that they're right.", "quantities": [{"quantity": "the solution energy at a cell's lowest site, from the element's gas (or diamond, or α-boron), in eV"}, {"quantity": "the activation energy of permeation: the highest saddle on the lowest endless chain, from the element's gas (or diamond, or α-boron), in eV", "methods_and_checks": ["Plane-wave PAW DFT in VASP 6.6.1, as means over periodic cells of 100 to 120 atoms that learned potentials quenched. The learned potential PET-MAD-S 1.6 mapped the guest's sites and hops. r²SCAN chose among them, and relaxed the lowest site and the highest saddle. PBEsol and RPBE are single points on those structures, scaled to their own volumes of the host, and may themselves prefer others. No value includes vibrations, and the search can miss a lower site or chain. Between the cells of one glass, the activation energy of diffusion has a standard deviation of about 15%. The solution energy's is 0.06 eV for H in alloys and 0.2 eV in nitrides and carbides (of a typical 0.4 eV), 0.2 to 0.3 eV for N, O and F (about 10%), 0.3 to 0.4 eV for B, C and Cl (35 to 50%), and 0.2, 0.45 and 0.7 eV for He, S and Ar (about 20%). Br's is 0.7 eV, as large as its typical value. A smaller difference between two hosts may be chance. This sort of case hasn't been checked against measurements. For H in metallic glasses, the same calculation mostly gave barriers that were too high, by 30 to 80%, and too low a D."], "members": [{"member": "amorphous W₄N", "note": "Its record lists doubts.", "RPBE": 4.2}, {"member": "amorphous W₂N", "note": "The mean activation energies are over only 2 of the 3 cells. Its record lists doubts.", "RPBE": 4.13}, {"member": "amorphous WN", "note": "The mean activation energies are over only 1 of the 3 cells. Its record lists doubts.", "RPBE": 5.07}], "agreement": {"margin": 0.05, "all methods": {"on_each_member's_sign": {"agree": 3, "disagree": 0}, "on_each_pair's_order": {"agree": 2, "disagree": 1}}}}, {"quantity": "the activation energy of diffusion: the highest saddle on the lowest endless chain, over the lowest site, in eV", "methods_and_checks": ["Plane-wave PAW DFT in VASP 6.6.1, as means over periodic cells of 100 to 120 atoms that learned potentials quenched. The learned potential PET-MAD-S 1.6 mapped the guest's sites and hops. r²SCAN chose among them, and relaxed the lowest site and the highest saddle. PBEsol and RPBE are single points on those structures, scaled to their own volumes of the host, and may themselves prefer others. No value includes vibrations, and the search can miss a lower site or chain. Between the cells of one glass, the activation energy of diffusion has a standard deviation of about 15%. The solution energy's is 0.06 eV for H in alloys and 0.2 eV in nitrides and carbides (of a typical 0.4 eV), 0.2 to 0.3 eV for N, O and F (about 10%), 0.3 to 0.4 eV for B, C and Cl (35 to 50%), and 0.2, 0.45 and 0.7 eV for He, S and Ar (about 20%). Br's is 0.7 eV, as large as its typical value. A smaller difference between two hosts may be chance. This sort of case hasn't been checked against measurements. For H in metallic glasses, the same calculation mostly gave barriers that were too high, by 30 to 80%, and too low a D."], "members": [{"member": "amorphous W₄N", "note": "Its record lists doubts.", "RPBE": 2.96}, {"member": "amorphous W₂N", "note": "The mean activation energies are over only 2 of the 3 cells. Its record lists doubts.", "RPBE": 3.64}, {"member": "amorphous WN", "note": "The mean activation energies are over only 1 of the 3 cells. Its record lists doubts.", "RPBE": 4.19}], "agreement": {"margin": 0.05, "all methods": {"on_each_member's_sign": {"agree": 3, "disagree": 0}, "on_each_pair's_order": {"agree": 3, "disagree": 0}}}}]}